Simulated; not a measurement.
{"series": "A film of a tetragonal (P4mm) perovskite-type crystal (001), 17 cation planes thick, ending in BO₂, at the polar bulk's lattice, between SrO-ended SrRuO₃(001) electrodes", "what_changes": "the film", "about": "These values are gathered from the members' own records, and the series may have further members that aren't given here. A pair of members is compared in the methods that have both. The methods disagree on it if two put it in opposite orders, each by more than any stated margin, and it's otherwise too close to tell if one is within that margin. Signs are counted likewise. A percentage is null where the mean size is within the margin. Agreement between methods doesn't show that they're right.", "quantities": [{"quantity": "the electron barrier at the top electrode, with the polarisation pointing towards it, with HSE06's band edges, in eV", "methods_and_checks": ["Each is a shorted, periodic stack at 0 K, relaxed in r²SCAN+rVV10 in VASP from one domain, with interfaces that the learned potential PET-MAD proposed. The other methods are single points on that structure. The electrodes are strained onto the film, by amounts and in cells that can differ between members. An alloy is one ordered arrangement. A stack with an electrode of pure Fe, Co or Ni has collinear spin, and any other has no spin, even if it's magnetic. A barrier is the distance from the Fermi level to the film's band edge, extrapolated to its outermost cations along the straight line of the electrostatic potential at its middle's atoms, whose slope is the field. In a polar (001) fluorite that line is fitted with a tail from each face, which falls to 31% a plane, so its field is the one that the middle would have without the faces' distortions. The values with HSE06's edges are r²SCAN+rVV10's, moved by HSE06's shift of the edge in the film's bulk, so for one bulk their changes are r²SCAN+rVV10's own. These ideal interfaces miss our marks against measured ones, which are rough, oxidised and full of defects. Our 52 barriers with HSE06's edges are a mean of 0.6 eV (28%) off, counting three that we couldn't calculate as wholly wrong, and their changes between electrodes 0.47 eV (94%), with 71% of signs right. In GaN the Fermi level always came out too near the valence band, by up to 1.2 eV. In our own tests, HSE06 in the whole stack differed from its edges alone by a mean of 0.15 eV, and by up to 0.7 (25%). An electrode twice as thick moved two stacks' barriers by up to 0.07 eV (3%), and Quantum ESPRESSO matched VASP's PBEsol barriers to a mean of 0.01 eV (under 1%). Faces of nearly the same energy can have very different barriers, and the search can miss a lower one. Between HfO₂, Hf₀.₅Zr₀.₅O₂ and ZrO₂ on one electrode, beyond the usual shift between those films, 30% of the barriers differed by over 0.25 eV (14% of their mean), and the worst by 2.5 eV, which can reverse the change on switching. So such a difference may come from the face that was found, and not from the film or electrode."], "members": [{"member": "BaTiO₃", "note": "Its cell has 16 Å², with an electrode strained by up to 1%. It has doubts on spin and a band edge that may pin a lower method.", "HSE06's edges on r²SCAN+rVV10's line-up": 0.78}, {"member": "KNbO₃", "note": "Its cell has 16 Å², with an electrode strained by up to 1%. It has doubts on the k-mesh and spin. ", "HSE06's edges on r²SCAN+rVV10's line-up": -0.28}, {"member": "PbTiO₃", "note": "Its cell has 15 Å², with an electrode strained by up to 1%. It has doubts on the k-mesh, spin and carriers that may spill into the film in r²SCAN+rVV10."}, {"member": "PbZr₀.₅Ti₀.₅O₃", "note": "Its cell has 32 Å², with an electrode strained by up to 2%. It has doubts on spin and carriers that may spill into the film in r²SCAN+rVV10.", "HSE06's edges on r²SCAN+rVV10's line-up": 0.47}]}, {"quantity": "the electron barrier at the top electrode, with the polarisation pointing towards it, in eV", "methods_and_checks": ["Each is a shorted, periodic stack at 0 K, relaxed in r²SCAN+rVV10 in VASP from one domain, with interfaces that the learned potential PET-MAD proposed. The other methods are single points on that structure. The electrodes are strained onto the film, by amounts and in cells that can differ between members. An alloy is one ordered arrangement. A stack with an electrode of pure Fe, Co or Ni has collinear spin, and any other has no spin, even if it's magnetic. A barrier is the distance from the Fermi level to the film's band edge, extrapolated to its outermost cations along the straight line of the electrostatic potential at its middle's atoms, whose slope is the field. In a polar (001) fluorite that line is fitted with a tail from each face, which falls to 31% a plane, so its field is the one that the middle would have without the faces' distortions. These ideal interfaces miss our marks against measured ones, which are rough, oxidised and full of defects. Our 52 barriers with HSE06's edges are a mean of 0.6 eV (28%) off, counting three that we couldn't calculate as wholly wrong, and their changes between electrodes 0.47 eV (94%), with 71% of signs right. In GaN the Fermi level always came out too near the valence band, by up to 1.2 eV. In our own tests, HSE06 in the whole stack differed from its edges alone by a mean of 0.15 eV, and by up to 0.7 (25%). An electrode twice as thick moved two stacks' barriers by up to 0.07 eV (3%), and Quantum ESPRESSO matched VASP's PBEsol barriers to a mean of 0.01 eV (under 1%). Faces of nearly the same energy can have very different barriers, and the search can miss a lower one. Between HfO₂, Hf₀.₅Zr₀.₅O₂ and ZrO₂ on one electrode, beyond the usual shift between those films, 30% of the barriers differed by over 0.25 eV (14% of their mean), and the worst by 2.5 eV, which can reverse the change on switching. So such a difference may come from the face that was found, and not from the film or electrode."], "members": [{"member": "BaTiO₃", "note": "Its cell has 16 Å², with an electrode strained by up to 1%. It has doubts on spin and a band edge that may pin a lower method.", "r²SCAN+rVV10": 0.39, "PBEsol": 0.18, "LDA": 0.14, "RPBE": 0.23}, {"member": "KNbO₃", "note": "Its cell has 16 Å², with an electrode strained by up to 1%. It has doubts on the k-mesh and spin. ", "r²SCAN+rVV10": -0.51, "PBEsol": -0.5, "LDA": -0.5, "RPBE": -0.5}, {"member": "PbTiO₃", "note": "Its cell has 15 Å², with an electrode strained by up to 1%. It has doubts on the k-mesh, spin and carriers that may spill into the film in r²SCAN+rVV10.", "r²SCAN+rVV10": 0.0, "PBEsol": -0.15, "LDA": -0.18, "RPBE": -0.12, "TASK": 0.09}, {"member": "PbZr₀.₅Ti₀.₅O₃", "note": "Its cell has 32 Å², with an electrode strained by up to 2%. It has doubts on spin and carriers that may spill into the film in r²SCAN+rVV10.", "r²SCAN+rVV10": 0.17, "PBEsol": -0.02, "LDA": -0.06, "RPBE": 0.04, "TASK": 0.29}]}, {"quantity": "the electron barrier at the top electrode, with the polarisation pointing away from it, with HSE06's band edges, in eV", "methods_and_checks": ["Each is a shorted, periodic stack at 0 K, relaxed in r²SCAN+rVV10 in VASP from one domain, with interfaces that the learned potential PET-MAD proposed. The other methods are single points on that structure. The electrodes are strained onto the film, by amounts and in cells that can differ between members. An alloy is one ordered arrangement. A stack with an electrode of pure Fe, Co or Ni has collinear spin, and any other has no spin, even if it's magnetic. A barrier is the distance from the Fermi level to the film's band edge, extrapolated to its outermost cations along the straight line of the electrostatic potential at its middle's atoms, whose slope is the field. In a polar (001) fluorite that line is fitted with a tail from each face, which falls to 31% a plane, so its field is the one that the middle would have without the faces' distortions. The values with HSE06's edges are r²SCAN+rVV10's, moved by HSE06's shift of the edge in the film's bulk, so for one bulk their changes are r²SCAN+rVV10's own. These ideal interfaces miss our marks against measured ones, which are rough, oxidised and full of defects. Our 52 barriers with HSE06's edges are a mean of 0.6 eV (28%) off, counting three that we couldn't calculate as wholly wrong, and their changes between electrodes 0.47 eV (94%), with 71% of signs right. In GaN the Fermi level always came out too near the valence band, by up to 1.2 eV. In our own tests, HSE06 in the whole stack differed from its edges alone by a mean of 0.15 eV, and by up to 0.7 (25%). An electrode twice as thick moved two stacks' barriers by up to 0.07 eV (3%), and Quantum ESPRESSO matched VASP's PBEsol barriers to a mean of 0.01 eV (under 1%). Faces of nearly the same energy can have very different barriers, and the search can miss a lower one. Between HfO₂, Hf₀.₅Zr₀.₅O₂ and ZrO₂ on one electrode, beyond the usual shift between those films, 30% of the barriers differed by over 0.25 eV (14% of their mean), and the worst by 2.5 eV, which can reverse the change on switching. So such a difference may come from the face that was found, and not from the film or electrode."], "members": [{"member": "BaTiO₃", "note": "Its cell has 16 Å², with an electrode strained by up to 1%. It has doubts on spin and a band edge that may pin a lower method.", "HSE06's edges on r²SCAN+rVV10's line-up": 1.49}, {"member": "KNbO₃", "note": "Its cell has 16 Å², with an electrode strained by up to 1%. It has doubts on the k-mesh and spin. ", "HSE06's edges on r²SCAN+rVV10's line-up": 0.35}, {"member": "PbTiO₃", "note": "Its cell has 15 Å², with an electrode strained by up to 1%. It has doubts on the k-mesh, spin and carriers that may spill into the film in r²SCAN+rVV10.", "HSE06's edges on r²SCAN+rVV10's line-up": 2.0}, {"member": "PbZr₀.₅Ti₀.₅O₃", "note": "Its cell has 32 Å², with an electrode strained by up to 2%. It has doubts on spin and carriers that may spill into the film in r²SCAN+rVV10.", "HSE06's edges on r²SCAN+rVV10's line-up": 2.53}]}, {"quantity": "the electron barrier at the top electrode, with the polarisation pointing away from it, in eV", "methods_and_checks": ["Each is a shorted, periodic stack at 0 K, relaxed in r²SCAN+rVV10 in VASP from one domain, with interfaces that the learned potential PET-MAD proposed. The other methods are single points on that structure. The electrodes are strained onto the film, by amounts and in cells that can differ between members. An alloy is one ordered arrangement. A stack with an electrode of pure Fe, Co or Ni has collinear spin, and any other has no spin, even if it's magnetic. A barrier is the distance from the Fermi level to the film's band edge, extrapolated to its outermost cations along the straight line of the electrostatic potential at its middle's atoms, whose slope is the field. In a polar (001) fluorite that line is fitted with a tail from each face, which falls to 31% a plane, so its field is the one that the middle would have without the faces' distortions. These ideal interfaces miss our marks against measured ones, which are rough, oxidised and full of defects. Our 52 barriers with HSE06's edges are a mean of 0.6 eV (28%) off, counting three that we couldn't calculate as wholly wrong, and their changes between electrodes 0.47 eV (94%), with 71% of signs right. In GaN the Fermi level always came out too near the valence band, by up to 1.2 eV. In our own tests, HSE06 in the whole stack differed from its edges alone by a mean of 0.15 eV, and by up to 0.7 (25%). An electrode twice as thick moved two stacks' barriers by up to 0.07 eV (3%), and Quantum ESPRESSO matched VASP's PBEsol barriers to a mean of 0.01 eV (under 1%). Faces of nearly the same energy can have very different barriers, and the search can miss a lower one. Between HfO₂, Hf₀.₅Zr₀.₅O₂ and ZrO₂ on one electrode, beyond the usual shift between those films, 30% of the barriers differed by over 0.25 eV (14% of their mean), and the worst by 2.5 eV, which can reverse the change on switching. So such a difference may come from the face that was found, and not from the film or electrode."], "members": [{"member": "BaTiO₃", "note": "Its cell has 16 Å², with an electrode strained by up to 1%. It has doubts on spin and a band edge that may pin a lower method.", "r²SCAN+rVV10": 1.1, "PBEsol": 0.82, "LDA": 0.78, "RPBE": 0.89, "TASK": 1.31}, {"member": "KNbO₃", "note": "Its cell has 16 Å², with an electrode strained by up to 1%. It has doubts on the k-mesh and spin. ", "r²SCAN+rVV10": 0.13, "PBEsol": 0.03, "LDA": 0.02, "RPBE": 0.06, "TASK": 0.22}, {"member": "PbTiO₃", "note": "Its cell has 15 Å², with an electrode strained by up to 1%. It has doubts on the k-mesh, spin and carriers that may spill into the film in r²SCAN+rVV10.", "r²SCAN+rVV10": 1.47, "PBEsol": 1.13, "LDA": 1.08, "RPBE": 1.2}, {"member": "PbZr₀.₅Ti₀.₅O₃", "note": "Its cell has 32 Å², with an electrode strained by up to 2%. It has doubts on spin and carriers that may spill into the film in r²SCAN+rVV10.", "r²SCAN+rVV10": 2.23, "PBEsol": 1.81, "LDA": 1.75, "RPBE": 1.9, "TASK": 2.62}]}, {"quantity": "the upward polarisation in the film's middle, as a share of the bulk's at the same strain, after relaxing from the upward state", "methods_and_checks": ["Each is a shorted, periodic stack at 0 K, relaxed in r²SCAN+rVV10 in VASP from one domain, with interfaces that the learned potential PET-MAD proposed. The other methods are single points on that structure. The electrodes are strained onto the film, by amounts and in cells that can differ between members. An alloy is one ordered arrangement. A stack with an electrode of pure Fe, Co or Ni has collinear spin, and any other has no spin, even if it's magnetic. The barriers' changes on switching also miss our mark. Eight are a mean of 0.7 eV (130%) from measured ones, which is worse than guessing no change. SrRuO₃'s screening length on BaTiO₃ is 2.1 and 3.4 times two measured ones. An electrode twice as thick moved two stacks' changes by 0.05 eV (14 and 10%). Faces of nearly the same energy can have very different barriers, and the search can miss a lower one. Between HfO₂, Hf₀.₅Zr₀.₅O₂ and ZrO₂ on one electrode, beyond the usual shift between those films, 30% of the barriers differed by over 0.25 eV (14% of their mean), and the worst by 2.5 eV, which can reverse the change on switching. So such a difference may come from the face that was found, and not from the film or electrode."], "members": [{"member": "BaTiO₃", "note": "Its cell has 16 Å², with an electrode strained by up to 1%. It has doubts on spin and a band edge that may pin a lower method.", "r²SCAN+rVV10": 0.62}, {"member": "KNbO₃", "note": "Its cell has 16 Å², with an electrode strained by up to 1%. It has doubts on the k-mesh and spin. ", "r²SCAN+rVV10": 0.7}, {"member": "PbTiO₃", "note": "Its cell has 15 Å², with an electrode strained by up to 1%. It has doubts on the k-mesh, spin and carriers that may spill into the film in r²SCAN+rVV10.", "r²SCAN+rVV10": 0.5}, {"member": "PbZr₀.₅Ti₀.₅O₃", "note": "Its cell has 32 Å², with an electrode strained by up to 2%. It has doubts on spin and carriers that may spill into the film in r²SCAN+rVV10.", "r²SCAN+rVV10": 0.8}]}, {"quantity": "the top electrode's electron barrier with the polarisation pointing away from it, less that with it pointing towards it, in eV", "methods_and_checks": ["Each is a shorted, periodic stack at 0 K, relaxed in r²SCAN+rVV10 in VASP from one domain, with interfaces that the learned potential PET-MAD proposed. The other methods are single points on that structure. The electrodes are strained onto the film, by amounts and in cells that can differ between members. An alloy is one ordered arrangement. A stack with an electrode of pure Fe, Co or Ni has collinear spin, and any other has no spin, even if it's magnetic. A barrier is the distance from the Fermi level to the film's band edge, extrapolated to its outermost cations along the straight line of the electrostatic potential at its middle's atoms, whose slope is the field. In a polar (001) fluorite that line is fitted with a tail from each face, which falls to 31% a plane, so its field is the one that the middle would have without the faces' distortions. A cubic electrode on a perovskite starts from one registry in both polarities, and otherwise each polarity has its own lowest interfaces. A change in their bonding can outweigh the imperfect screening, and reverse the sign. The barriers' changes on switching also miss our mark. Eight are a mean of 0.7 eV (130%) from measured ones, which is worse than guessing no change. SrRuO₃'s screening length on BaTiO₃ is 2.1 and 3.4 times two measured ones. An electrode twice as thick moved two stacks' changes by 0.05 eV (14 and 10%). Faces of nearly the same energy can have very different barriers, and the search can miss a lower one. Between HfO₂, Hf₀.₅Zr₀.₅O₂ and ZrO₂ on one electrode, beyond the usual shift between those films, 30% of the barriers differed by over 0.25 eV (14% of their mean), and the worst by 2.5 eV, which can reverse the change on switching. So such a difference may come from the face that was found, and not from the film or electrode."], "members": [{"member": "BaTiO₃", "note": "Its cell has 16 Å², with an electrode strained by up to 1%. It has doubts on spin and a band edge that may pin a lower method.", "r²SCAN+rVV10": 0.71, "RPBE": 0.66, "TASK": 0.8}, {"member": "KNbO₃", "note": "Its cell has 16 Å², with an electrode strained by up to 1%. It has doubts on the k-mesh and spin. "}, {"member": "PbTiO₃", "note": "Its cell has 15 Å², with an electrode strained by up to 1%. It has doubts on the k-mesh, spin and carriers that may spill into the film in r²SCAN+rVV10.", "r²SCAN+rVV10": 1.48, "PBEsol": 1.28, "LDA": 1.26, "RPBE": 1.31, "TASK": 1.62}, {"member": "PbZr₀.₅Ti₀.₅O₃", "note": "Its cell has 32 Å², with an electrode strained by up to 2%. It has doubts on spin and carriers that may spill into the film in r²SCAN+rVV10.", "r²SCAN+rVV10": 2.06, "PBEsol": 1.82, "LDA": 1.82, "RPBE": 1.86}]}, {"quantity": "the top electrode's effective screening length, in Å", "methods_and_checks": ["Each is a shorted, periodic stack at 0 K, relaxed in r²SCAN+rVV10 in VASP from one domain, with interfaces that the learned potential PET-MAD proposed. The other methods are single points on that structure. The electrodes are strained onto the film, by amounts and in cells that can differ between members. An alloy is one ordered arrangement. A stack with an electrode of pure Fe, Co or Ni has collinear spin, and any other has no spin, even if it's magnetic. A barrier is the distance from the Fermi level to the film's band edge, extrapolated to its outermost cations along the straight line of the electrostatic potential at its middle's atoms, whose slope is the field. In a polar (001) fluorite that line is fitted with a tail from each face, which falls to 31% a plane, so its field is the one that the middle would have without the faces' distortions. The effective screening length is ε₀ times the barrier's change on switching, over the displacement field's. A cubic electrode on a perovskite starts from one registry in both polarities, and otherwise each polarity has its own lowest interfaces. A change in their bonding can outweigh the imperfect screening, and reverse the sign. The barriers' changes on switching also miss our mark. Eight are a mean of 0.7 eV (130%) from measured ones, which is worse than guessing no change. SrRuO₃'s screening length on BaTiO₃ is 2.1 and 3.4 times two measured ones. An electrode twice as thick moved two stacks' changes by 0.05 eV (14 and 10%). Faces of nearly the same energy can have very different barriers, and the search can miss a lower one. Between HfO₂, Hf₀.₅Zr₀.₅O₂ and ZrO₂ on one electrode, beyond the usual shift between those films, 30% of the barriers differed by over 0.25 eV (14% of their mean), and the worst by 2.5 eV, which can reverse the change on switching. So such a difference may come from the face that was found, and not from the film or electrode."], "members": [{"member": "BaTiO₃", "note": "Its cell has 16 Å², with an electrode strained by up to 1%. It has doubts on spin and a band edge that may pin a lower method.", "r²SCAN+rVV10": 0.156}, {"member": "KNbO₃", "note": "Its cell has 16 Å², with an electrode strained by up to 1%. It has doubts on the k-mesh and spin. "}, {"member": "PbTiO₃", "note": "Its cell has 15 Å², with an electrode strained by up to 1%. It has doubts on the k-mesh, spin and carriers that may spill into the film in r²SCAN+rVV10.", "r²SCAN+rVV10": 0.151}, {"member": "PbZr₀.₅Ti₀.₅O₃", "note": "Its cell has 32 Å², with an electrode strained by up to 2%. It has doubts on spin and carriers that may spill into the film in r²SCAN+rVV10.", "r²SCAN+rVV10": 0.143}]}, {"quantity": "the field along the polarisation, in MV/cm", "methods_and_checks": ["Each is a shorted, periodic stack at 0 K, relaxed in r²SCAN+rVV10 in VASP from one domain, with interfaces that the learned potential PET-MAD proposed. The other methods are single points on that structure. The electrodes are strained onto the film, by amounts and in cells that can differ between members. An alloy is one ordered arrangement. A stack with an electrode of pure Fe, Co or Ni has collinear spin, and any other has no spin, even if it's magnetic. A barrier is the distance from the Fermi level to the film's band edge, extrapolated to its outermost cations along the straight line of the electrostatic potential at its middle's atoms, whose slope is the field. In a polar (001) fluorite that line is fitted with a tail from each face, which falls to 31% a plane, so its field is the one that the middle would have without the faces' distortions. A cubic electrode on a perovskite starts from one registry in both polarities, and otherwise each polarity has its own lowest interfaces. A change in their bonding can outweigh the imperfect screening, and reverse the sign. The barriers' changes on switching also miss our mark. Eight are a mean of 0.7 eV (130%) from measured ones, which is worse than guessing no change. SrRuO₃'s screening length on BaTiO₃ is 2.1 and 3.4 times two measured ones. An electrode twice as thick moved two stacks' changes by 0.05 eV (14 and 10%). Faces of nearly the same energy can have very different barriers, and the search can miss a lower one. Between HfO₂, Hf₀.₅Zr₀.₅O₂ and ZrO₂ on one electrode, beyond the usual shift between those films, 30% of the barriers differed by over 0.25 eV (14% of their mean), and the worst by 2.5 eV, which can reverse the change on switching. So such a difference may come from the face that was found, and not from the film or electrode."], "members": [{"member": "BaTiO₃", "note": "Its cell has 16 Å², with an electrode strained by up to 1%. It has doubts on spin and a band edge that may pin a lower method.", "r²SCAN+rVV10": -2.21, "PBEsol": -1.99, "RPBE": -2.05, "TASK": -2.48}, {"member": "KNbO₃", "note": "Its cell has 16 Å², with an electrode strained by up to 1%. It has doubts on the k-mesh and spin. "}, {"member": "PbTiO₃", "note": "Its cell has 15 Å², with an electrode strained by up to 1%. It has doubts on the k-mesh, spin and carriers that may spill into the film in r²SCAN+rVV10.", "r²SCAN+rVV10": -4.6, "PBEsol": -3.99, "LDA": -3.92, "RPBE": -4.09, "TASK": -5.06}, {"member": "PbZr₀.₅Ti₀.₅O₃", "note": "Its cell has 32 Å², with an electrode strained by up to 2%. It has doubts on spin and carriers that may spill into the film in r²SCAN+rVV10.", "r²SCAN+rVV10": -6.14, "PBEsol": -5.43, "LDA": -5.42, "RPBE": -5.54, "TASK": -6.93}]}]}